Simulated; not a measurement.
{"formula": "Ni3Pt", "space_group": "Pm-3m", "property": "surface energy and work function", "of": {"face": "(1 1 0)", "terminations": ["NiPt, with 2 Ni at 1.28 Å beneath it as cut", "2 Ni, with NiPt at 1.28 Å beneath it as cut"]}, "method": {"name": "r²SCAN on a slab", "program": "dft", "known_error": "In our r²SCAN tests on four faces of Fe and Ni, work functions were 0.25 to 1.0 eV too low, and Fe's mean surface energy matched measurement; other magnets' are untested."}, "notes": ["The slab was started in the crystal's magnetic order, and no other was tried at the face.", "The surface stress is rough: in our test on one face of a metal, it went from 0.8 to 1.9 N/m with the mesh and the thickness.", "The moments are sizes, for each element's outermost atoms, however deep those lie. Each is within a sphere whose radius is about 0.4 of its atom's shortest bond, so a change in that bond at the face changes the value by that alone.", "The cut breaks 32.3 Ni–Ni (2.56 Å) and 32.3 Ni–Pt (2.56 Å) bonds per nm², for the two new faces together.", "The slab's two sides differ, so its energy and stress are their means, and any pair of numbers is in the order of the terminations.", "The slab is bare and stoichiometric. A learned potential (PET-OMat) chose its cut and starting positions, from which r²SCAN relaxed it, with its middle held. A reconstruction may have been missed, and no other thickness was tried.", "The values leave out spin–orbit coupling.", "The remaining notes are on the crystal's structure and ground state.", "r²SCAN can give a metal moments that are too large, or that the real one lacks, and can choose the wrong order."], "structure": {"cell": {"a": 3.623}, "sites": [["Ni", "3c", 0, 0.5, 0.5], ["Pt", "1a", 0, 0, 0]], "relaxed_in": "r²SCAN", "starting_structure": "a calculated one from the Materials Project", "slab": {"atoms": 16, "thickness_A": 10.2, "surface_cell": {"a": 3.62, "b": 5.12, "gamma": 90.0}}}, "values": {"mean_surface_energy_J_per_m2": 2.25, "work_function_eV": [4.57, 4.34], "mean_tensile_surface_stress_averaged_over_directions_N_per_m": 1.4, "outer_atoms_move_out_from_slab_middle_A": [{"Pt": -0.03, "Ni": -0.08}, {"Ni": -0.18}], "moment_within_spheres_of_topmost_atoms_μB": [{"Pt": 0.35, "Ni": 1.04}, {"Pt": 0.3, "Ni": 0.99}], "their_moment_within_spheres_in_the_crystal_μB": [{"Pt": 0.36, "Ni": 0.9}, {"Pt": 0.36, "Ni": 0.9}]}, "ground_state": {"method": "r²SCAN", "program": "dft", "energy_above_hull_meV_per_atom": 0, "magnetic_order": "ferromagnetic"}, "notes_on_the_results": {"notes": ["Another cut of this face gives 2.26 J/m²."]}, "run_times": {"this_property": ["The learned potential PET-OMat, first guess at the structure, which DFT may not use (4 atoms): 12 s on 4 vCPUs (AMD EPYC).", "The learned potential PET-OMat, screening and relaxations of candidate slabs, 3 runs (at most 96 atoms): from 25 s (1 face) to 78 s (8 faces) on 16 vCPUs, summing to 2.1 min.", "r²SCAN relaxation in a fixed cell, 3 runs (spin-polarised, cell with vacuum, 4 steps): from 2.0 min (20 atoms, 64 k-points) to 22 min (16 atoms, 80 k-points) on 16 vCPUs, summing to 28 min.", "r²SCAN relaxation in a fixed cell (32 atoms, 40 k-points, spin-polarised, cell with vacuum, 5 steps): 66 min on 32 vCPUs (AMD EPYC).", "r²SCAN single point, 4 runs (spin-polarised): from 2.2 min (20 atoms, 121 k-points, cell with vacuum) to 10 min (32 atoms, 88 k-points, cell with vacuum) on 16 vCPUs, summing to 25 min.", "r²SCAN single point, 3 runs (4 atoms, spin-polarised): from 75 s (4,050 k-points) to 4.8 min (4,290 k-points) on 4 vCPUs, summing to 9.4 min.", "r²SCAN single point (16 atoms, 165 k-points, spin-polarised, cell with vacuum): 15 min on 32 vCPUs (AMD EPYC).", "r²SCAN single point, with its SCF unconverged (16 atoms, 165 k-points, spin-polarised, cell with vacuum): 13 min on 16 vCPUs (Intel Xeon).", "r²SCAN relaxation in a fixed cell, with its SCF unconverged (32 atoms, 40 k-points, spin-polarised, cell with vacuum, 1 step): 21 min on 16 vCPUs (Intel Xeon).", "Together these used 68 vCPU-hours.", "These runs were for 4 cuts of its faces together."]}}